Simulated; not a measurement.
{"formula": "Sn4TeSe3", "space_group": "Pm", "property": "band gap", "method": {"name": "HSE06, without phonons or spin–orbit coupling, but for the values that name the coupling", "program": "dft", "known_error": "In our tests HSE06 closed several narrow gaps, of up to 0.3 eV, and an optical one of 0.75 eV. A zero can also be false where the real crystal has a lower symmetry."}, "notes": ["The calculation keeps the crystal's symmetry, so it could miss a gap that needs orbitals or charges to order, or atoms to pair."], "caution": "The crystal's structure or ground state is in some doubt; see the notes after the results.", "values": {"band_gap_eV": 0.0, "band_gap_with_spin_orbit_eV": 0.0}, "structure": {"cell": {"a": 7.427, "b": 4.283, "c": 7.551, "beta": 109.25}, "sites": [["Sn", "1a", 0, 0, 0], ["Sn", "1a", 0.4896, 0, 0.5107], ["Sn", "1b", 0.0229, 0.5, 0.5196], ["Sn", "1b", 0.5017, 0.5, 0.9975], ["Te", "1a", 0.7572, 0, 0.2783], ["Se", "1a", 0.2581, 0, 0.7799], ["Se", "1b", 0.2596, 0.5, 0.2904], ["Se", "1b", 0.7598, 0.5, 0.7889]], "relaxed_in": "r²SCAN+rVV10", "starting_structure": "a calculated one from the Alexandria database"}, "ground_state": {"method": "r²SCAN+rVV10", "program": "dft", "energy_above_hull_meV_per_atom": 41, "band_gap_eV": 0.0, "band_gap_with_spin_orbit_eV": 0.0, "magnetic_order": "none"}, "notes_on_the_results": {"notes": ["The valence and conduction bands overlap, by at least 0.06 eV.", "When HSE06 is made self-consistent with spin–orbit coupling, any gap is still under 0.05 eV.", "The remaining notes are on the crystal's structure and ground state.", "Another structure of this formula, one from the Materials Project in space group Pm too but with its atoms arranged differently, lies 27 meV per atom below the crystal.", "The ground state's bands, in r²SCAN+rVV10, touch or overlap only slightly, and that functional can close a real gap."]}, "run_times": {"this_property": ["HSE06 single point with band energies (8 atoms, 72 k-points, bands at 10 k-points): 64 s on 16 vCPUs (AMD EPYC).", "HSE06+SOC single point with band energies (8 atoms, 72 k-points, bands at 2 k-points): 4.3 min on 32 vCPUs (AMD EPYC).", "Together these used 2.6 vCPU-hours."]}}